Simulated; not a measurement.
{"property": "hyperfine couplings of a paramagnetic defect, as ESR and ENDOR would see them", "host": "germanium", "formula": "Ge", "defect": "an interstitial Mn", "symbol": "Mn_i", "charge": 2, "spin_S": "5/2", "method": "Every coupling is calculated by DFT, and not measured, in the plane-wave PAW program VASP 6.6.1 (a patched build), with the tensors as in Szász, Hornos, Marsman and Gali (Phys. Rev. B 88, 075202). Each is under its method's name: the screened hybrid HSE06; DD-PBE0, an unscreened hybrid with a share of 1/ε∞ = 0.065 of exact exchange (with ε∞ from HSE06 in our DFT code); the meta-GGA r²SCAN; or the GGA PBEsol. With less exact exchange a trapped carrier tends to spread further. The cell has 216 sites, on the measured lattice (at 298 K, doi:10.1107/S0021889875010965), with one mean-value k-point, a cutoff of 400 eV and the PAW files Ge_GW and Mn_pv. The starting structure and the spin came from an earlier search over sites, shapes and spins, in r²SCAN and HSE06 in our DFT code. HSE06 relaxed it at that spin, aiming at forces under 0.05 eV/Å. Each method was then made self-consistent at that one structure and spin, from HSE06's orbitals. To show the one k-point's error, which is probably smaller in the hybrids, PBEsol was also run on a 2×2×2 Monkhorst–Pack mesh. The contact term includes VASP's perturbative term for the core's polarisation at Mn, which VASP finds with a GGA's potential in every method. It leaves out the frozen core's polarisation at Ge. No quadrupole coupling is given for Ge, as the field gradient there depends too much on the PAW file or on spin–orbit coupling. No zero-field splitting is given, since this method can't give one for spins on heavier atoms or on separate anions. The calculation is scalar-relativistic, with no spin–orbit coupling, and so has no g shift and no orbital term. It has no vibrations either. Nuclear spins, moments and abundances are from EasySpin's table, after Stone (IAEA INDC(NDS)-0658 and 0650).", "lab_check": "For transition-metal guests' own nuclei, the method missed its check against 28 measured couplings: HSE06's median error in a coupling's size was 39%, with 8 within 30%. DD-PBE0's was 39%, r²SCAN's 51% and PBEsol's 48%. Even the 16 d³ and d⁵ ions of V to Fe, which have little orbital moment, were all too small in size in HSE06, by 30 to 57%. The 5 d⁷ and d⁸ ions of Co, Ni and Cu, whose orbital term is left out, were all too large, by 15 to 216%. For nuclei other than transition-metal guests' own, the method passed its check against 73 measured couplings of 45 centres: HSE06's median error in a coupling's size was 7%, with 65 within 30%. DD-PBE0's was 7%, r²SCAN's 10% and PBEsol's 19%. HSE06's median error in 16 measured quadrupole couplings' sizes was 8%, and 58 of 71 centres had the point group of their source's model. Signs weren't checked, and many of the measured values were read from abstracts or from others' tables. Another 8 measured centres have no finished calculation.", "known_error": "In tests in HSE06 on a few centres, the largest coupling of the atom with the most spin changed by up to 7% in a cell twice as large (5 centres, in SiC, AlN, Si₃N₄ and HfO₂), by up to 3% with a higher cutoff and finer grids (9 centres), and by under 1% when relaxed further (10). In the first two of those tests, weaker couplings changed by up to 11% and 6%. All of those were at the Γ point. For five more centres in smaller cells of InGaZnO₄, In₂O₃ and ZnO, three of them at a mean-value point, the higher cutoff and finer grids changed none by over 4%. In narrower gaps the spin reaches further, and the errors are larger: for Se⁺ in Si, in PBEsol, 512 sites on a mesh changed the nearest Si's coupling by about 20%, and a weaker one by over a factor of two. Each PAW file was tested on a few small radicals or free ions, against all-electron X2C in PySCF in the same functional, with the coupling's operator by our own code. Each isotope below has VASP's error in a for the worst test with s-like spin, and for the worst with pure p or d spin, whose a comes from polarisation alone, where there was such a test. Those errors are percentages of the all-electron HSE06 value, and a positive one lies on the side away from zero. With p or d spin, much of r²SCAN's and PBEsol's difference from HSE06 in a is this error in the core's treatment, so b and the atoms' spins compare the functionals more fairly. The field gradients weren't tested in that way. Quadrupole couplings of B, Zn, Ga, Ge and In may be somewhat off. Searching 47 defects again, with three times the random moves, found a state that was over 0.1 eV lower at 5 of their 154 stable charges (3%), all in oxides.", "definitions": "Couplings are for H = S·A·I, with the state's whole spin S, and include the sign of the isotope's magnetic moment. The isotropic part a is the contact term. The axial part b is half of the dipolar principal value of largest size, so an axial tensor has a + 2b along its axis and a − b across it. At g = 2, 28.0 MHz splits a line by 1 mT. Vzz is the electric field gradient's principal value of largest size, and η is |Vxx − Vyy|/|Vzz|. In the methods other than HSE06, b and Vzz are from the principal values whose axes lie nearest to HSE06's. An atom's spin is the net spin, in electrons, of all the space that is nearer to it than to any other atom, so a vacancy's is shared among its neighbours. The parts by angular momentum are those within its PAW sphere, which misses much of a diffuse orbital and can take in some of a neighbour's. Places are in Å from the defect's middle. They and the axes are in the Cartesian frame of the primitive cell below. A small v is a vacancy.", "notes": ["Spin lies in the d shell of Mn. Except in high-spin d⁵ and octahedral d³, the missing orbital term can change its couplings by up to a factor of three, or even their sign."], "structure_in_HSE06": {"in_words": "One Mn lies between the sites, with 10 Ge at 2.57 to 2.88 Å.", "atoms_as_element_x_y_z_spin": ["Mn 0.00 0.00 0.00 4.38", "Ge -1.48 1.49 1.49 0.03", "Ge -1.49 -1.48 -1.49 0.03", "Ge 1.49 -1.48 1.49 0.03", "Ge 1.49 1.49 -1.49 0.03", "Ge 0.00 -2.88 0.00 0.03", "Ge -2.88 0.00 0.00 0.03", "Ge 2.88 0.00 0.00 0.03", "Ge 0.00 0.00 -2.88 0.03", "Ge 0.00 0.00 2.88 0.03", "Ge 0.00 2.88 0.00 0.03"]}, "spin_on_all_atoms_by_element": {"HSE06": {"Ge": 0.62, "Mn": 4.38}, "DD-PBE0": {"Ge": 0.95, "Mn": 4.05}, "r²SCAN": {"Ge": 0.82, "Mn": 4.18}, "PBEsol": {"Ge": 1.19, "Mn": 3.81}, "PBEsol on the mesh": {"Ge": 1.18, "Mn": 3.82}}, "isotopes": {"⁵⁵Mn": {"I": "5/2", "γ/2π_MHz/T": 10.529, "Q_barn": 0.33, "natural_abundance_percent": 100.0, "tests_on_radicals": {"with pure d spin": {"all_electron_a_in_HSE06_MHz": -291, "VASP's_error_percent": {"HSE06": -9, "r²SCAN": 13, "PBEsol": 0}}}}, "⁷³Ge": {"I": "9/2", "γ/2π_MHz/T": -1.49, "Q_barn": -0.19, "natural_abundance_percent": 7.73, "tests_on_radicals": {"with s-like spin": {"all_electron_a_in_HSE06_MHz": -209, "VASP's_error_percent": {"HSE06": 1, "r²SCAN": -2, "PBEsol": 1}}, "with pure p spin": {"all_electron_a_in_HSE06_MHz": -60.2, "VASP's_error_percent": {"HSE06": -3, "r²SCAN": -14, "PBEsol": 0}}, "VASP's_error_in_b_in_HSE06_percent": 1}}}, "about_the_shells": "No symmetry was imposed on the runs. The approximate point group has those of the crystal's operations that keep the nearby atoms within 0.07 Å (0.2 Å in a flexible network, if its bonds match), and the main spins and their couplings within 15%, in HSE06 or on a mesh if one was run. Spins and tensors are averaged over it, since the supercell and its k-point often have less symmetry than the defect. Where they split like nuclei by more than that, the group found is too low. A shell is the nuclei of one element that lie about as far from the defect's middle and whose principal values match within about 5% of the largest, by symmetry or by chance. Its values are their mean, and its place, neighbours and axis are those of one of them. Only the defect's own atoms, those with the most spin and the most strongly coupled are given, and none that lies nearly as close to the defect's image in the next cell. The values are for one frozen structure, whose spin can be gathered on fewer atoms than ESR finds. A real centre that hops or tunnels between like distortions shows their average, and one on another of the host's sites may differ.", "approximate_point_group": "Td", "shells": [{"nucleus": "⁵⁵Mn", "count": 1, "role": "the defect's own and the one with the most spin in HSE06", "place_Å": "0.00 0.00 0.00", "neighbours": "10 Ge at 2.57 to 2.88 Å", "spin_on_each_atom": {"HSE06": 4.384, "DD-PBE0": 4.051, "r²SCAN": 4.184, "PBEsol": 3.812, "PBEsol on the mesh": 3.819}, "spin_in_its_sphere_in_HSE06": {"s": 0.032, "p": 0.03, "d": 4.168}, "isotropic_a_MHz": {"HSE06": -89.0, "DD-PBE0": -72.8, "r²SCAN": -41.2, "PBEsol": -67.5, "PBEsol on the mesh": -67.6}, "core's_part_of_a_in_HSE06_MHz": -215, "axial_b_MHz": {"HSE06": 0.0, "DD-PBE0": 0.0, "r²SCAN": 0.0, "PBEsol": 0.0, "PBEsol on the mesh": 0.0}, "principal_values_in_HSE06_MHz": [-89.0, -89.0, -89.0], "quadrupole_coupling_eQVzz/h_MHz": {"HSE06": 0.0, "DD-PBE0": 0.0, "r²SCAN": 0.0, "PBEsol": 0.0, "PBEsol on the mesh": 0.0}}, {"nucleus": "⁷³Ge", "count": 6, "place_Å": "0.00 0.00 -2.88", "from_the_nearest_atom_with_the_most_spin_Å": 2.88, "neighbours": "4 Ge at 2.45 to 2.53 Å and 1 Mn at 2.88 Å", "spin_on_each_atom": {"HSE06": 0.027, "DD-PBE0": 0.036, "r²SCAN": 0.032, "PBEsol": 0.041, "PBEsol on the mesh": 0.04}, "spin_in_its_sphere_in_HSE06": {"s": 0.003, "p": 0.011, "d": 0.001}, "isotropic_a_MHz": {"HSE06": -2.37, "DD-PBE0": -2.37, "r²SCAN": -2.66, "PBEsol": -2.39, "PBEsol on the mesh": -2.39}, "axial_b_MHz": {"HSE06": -0.43, "DD-PBE0": -0.5, "r²SCAN": -0.51, "PBEsol": -0.52, "PBEsol on the mesh": -0.52}, "principal_values_in_HSE06_MHz": [-3.24, -2.0, -1.87], "axis_of_b_in_HSE06": "0.71 0.71 0.00"}, {"nucleus": "⁷³Ge", "count": 4, "place_Å": "-2.90 -2.90 -2.90", "from_the_nearest_atom_with_the_most_spin_Å": 5.02, "neighbours": "4 Ge at 2.44 to 2.45 Å", "spin_on_each_atom": {"HSE06": 0.015, "DD-PBE0": 0.021, "r²SCAN": 0.02, "PBEsol": 0.022, "PBEsol on the mesh": 0.022}, "spin_in_its_sphere_in_HSE06": {"s": 0.002, "p": 0.007, "d": 0.001}, "isotropic_a_MHz": {"HSE06": -1.16, "DD-PBE0": -1.04, "r²SCAN": -1.37, "PBEsol": -1.02, "PBEsol on the mesh": -1.03}, "axial_b_MHz": {"HSE06": -0.2, "DD-PBE0": -0.27, "r²SCAN": -0.28, "PBEsol": -0.28, "PBEsol on the mesh": -0.28}, "principal_values_in_HSE06_MHz": [-1.56, -0.96, -0.96], "axis_of_b_in_HSE06": "0.58 0.58 0.58"}, {"nucleus": "⁷³Ge", "count": 4, "place_Å": "1.49 1.49 -1.49", "from_the_nearest_atom_with_the_most_spin_Å": 2.58, "neighbours": "4 Ge at 2.45 to 2.52 Å and 1 Mn at 2.58 Å", "spin_on_each_atom": {"HSE06": 0.033, "DD-PBE0": 0.049, "r²SCAN": 0.04, "PBEsol": 0.059, "PBEsol on the mesh": 0.059}, "spin_in_its_sphere_in_HSE06": {"s": -0.001, "p": 0.009, "d": 0.004}, "isotropic_a_MHz": {"HSE06": 0.58, "DD-PBE0": 0.71, "r²SCAN": 0.2, "PBEsol": 0.71, "PBEsol on the mesh": 0.71}, "axial_b_MHz": {"HSE06": 0.49, "DD-PBE0": 0.52, "r²SCAN": 0.58, "PBEsol": 0.51, "PBEsol on the mesh": 0.51}, "principal_values_in_HSE06_MHz": [1.55, 0.09, 0.09], "axis_of_b_in_HSE06": "0.58 0.58 -0.58"}, {"nucleus": "⁷³Ge", "count": 12, "place_Å": "-4.26 -1.43 1.43", "from_the_nearest_atom_with_the_most_spin_Å": 4.71, "neighbours": "4 Ge at 2.44 to 2.45 Å", "spin_on_each_atom": {"HSE06": 0.006, "DD-PBE0": 0.008, "r²SCAN": 0.007, "PBEsol": 0.009, "PBEsol on the mesh": 0.009}, "spin_in_its_sphere_in_HSE06": {"s": 0.001, "p": 0.002}, "isotropic_a_MHz": {"HSE06": -0.63, "DD-PBE0": -0.78, "r²SCAN": -0.83, "PBEsol": -0.92, "PBEsol on the mesh": -0.92}, "axial_b_MHz": {"HSE06": -0.07, "DD-PBE0": -0.08, "r²SCAN": -0.08, "PBEsol": -0.08, "PBEsol on the mesh": -0.08}, "principal_values_in_HSE06_MHz": [-0.78, -0.57, -0.56], "axis_of_b_in_HSE06": "0.67 0.52 -0.52"}], "agreement_between_methods": {"about": "Each is against HSE06. The overlap is 1 − Σ|s − s′|/Σ(|s| + |s′|) over all atoms, and is 1 where their spins are the same. The counts and the mean are over the shells above that have a principal value of 5 MHz or more in HSE06, and the mean is of the changes' sizes, in the principal value whose axis lies nearest to that of HSE06's largest.", "DD-PBE0": {"overlap_of_the_atoms'_spins": 0.93, "shells_with_the_same_sign_of_a": "1 of 1", "mean_change_in_the_largest_principal_value_percent": 18}, "r²SCAN": {"overlap_of_the_atoms'_spins": 0.96, "shells_with_the_same_sign_of_a": "1 of 1", "mean_change_in_the_largest_principal_value_percent": 54}, "PBEsol": {"overlap_of_the_atoms'_spins": 0.89, "shells_with_the_same_sign_of_a": "1 of 1", "mean_change_in_the_largest_principal_value_percent": 24}}, "host_crystal": {"space_group": "Fd-3m", "primitive_cell_Å": ["0.0000 2.8289 -2.8289", "-2.8285 -2.8288 0.0000", "0.0000 2.8289 2.8289"], "supercell_matrix": [[3, 6, 3], [3, 0, 3], [3, 0, -3]], "nearest_image_Å": 17}, "run_times": ["a rough start in PBEsol or PBEsol+U, an HSE06 relaxation, and the couplings in HSE06 and then in the three other methods, and in PBEsol on a mesh, in VASP (217 atoms): 44,391 s on 32 vCPUs (AMD EPYC)."]}